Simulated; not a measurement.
{"material": "amorphous SiO₂/largely crystalline HfO₂ with an oxide layer of 50% Nb and 50% W", "family": "dipole layers between amorphous silica and largely crystalline hafnia", "design": {"dopant": "W", "codopant": "Nb", "share": 50}, "added_cations_1e14_per_cm2": {"Nb": 3.63, "W": 3.63}, "method": "Learned potentials made this structure. NEP89 quenched the two films, and PET-MAD relaxed them, and then, with every mass set to 25 u, melted the middle of the stack at 5000 K, held it at 3200 K for 4.5 ps, cooled it to 1400 K in 9 ps and then to 100 K, and relaxed it. r²SCAN at 500 eV (PAW, Γ point, dipole correction) then relaxed it for up to 12 steps, towards 0.12 eV/Å. Atoms tagged 0 stayed where the potentials put them, and those tagged 2 moved as one body. The undoped stacks' and crystalline oxides' values were calculated beforehand in the DFT code, with the same PAW files. A threshold shift is the vacuum step of a blank, which is the same stack with a layer of HfO₂, less this stack's.", "check_against_measurements": "This method missed its check: for six elements, differences between mean shifts were 0.32 V off, where 0.25 was allowed and predicting no change gives 0.44. That supports a large change's direction, and not its size. The other quantities are unchecked. No measured shift was compared for Nb. No measured shift was compared for W.", "limits": "There is no silicon channel, gate metal or fixed charge, and the layer was put at the interface by hand. The potentials have no explicit long-range electrostatics. PET-MAD's energies favour large dipoles more than r²SCAN's do, so it probably exaggerates differences between layers. The slab's free faces can set its gap. The melt's height is fixed by an assumed volume for each oxide, which the added thickness mostly repeats.", "note": "This is one small glass. Its step scatters from glass to glass by 0.6 to 1.2 V, depending on the layer, so only the mean of many is a prediction. A state's shares are as the DFT code divides it among the atoms, and another division would give other shares.", "zero_of_the_shifts": "The blank only adds HfO₂ to HfO₂, which should shift nothing, yet its vacuum step lies 0.26 ± 0.05 V from that of the stack with no layer, for an unknown cause. So the zero of these shifts is unsure by about that much, and those from the blank were mostly more negative than the measured ones. This layer's mean shift is negative from the blank and positive from the stack with no layer, so the calculation doesn't show which way it moves a threshold.", "threshold_shift_of_all_cells_V": {"mean": -0.251, "standard_error": 0.067, "cells": 125, "mean_from_the_stack_with_no_layer": 0.015}, "r2SCAN": {"vacuum_step_hafnia_less_silica_eV": -1.699, "slab_gap_eV": 2.91, "highest_filled_state_shares": {"O": 0.96, "Si": 0.0, "Hf": 0.04, "W": 0.0, "Nb": 0.0}, "lowest_empty_state_shares": {"O": 0.38, "Si": 0.01, "Hf": 0.01, "W": 0.56, "Nb": 0.04}, "threshold_shift_V": -0.162, "largest_force_left_eV_per_angstrom": 0.086, "dopants": {"Nb": {"effective_coordination_number": 4.87, "oxygen_bond_angstrom": 1.94, "share_of_its_oxygens_on_Si": 0.25, "share_of_its_oxygens_on_Hf": 0.4}, "W": {"effective_coordination_number": 4.45, "oxygen_bond_angstrom": 1.839, "share_of_its_oxygens_on_Si": 0.06, "share_of_its_oxygens_on_Hf": 0.29}}, "Si_O_Si_bridges": 45, "oxygens_on_one_Si": 6, "O_O_bonds": 0}, "structure_from_the_learned_potentials": {"cell_angstrom": [10.5, 10.5, 30.0], "elements": "O O O O Si O Si O O O O O Si O O Si Si Si O Si Si O O O Si O Si O O Si O O O Si O O O O O Si Si O O Si O O O O O Si Si O O O O O O Si Si O Si O O O Si Si O O Si O O Si O Hf Hf O O O O O O O O O O O O Hf O O Hf Hf O O O Hf Hf O O Hf O Hf Hf O Hf Hf Hf Hf O O Hf O Hf O O O O O O O O O O Hf O O O O Hf Hf Hf Hf O O O O Hf O Hf O O Hf O O O O O O O W W O O Nb O W O O O O O O Nb W O O Nb O Nb O O O O O", "tags": "010011110010000101000110111100010010000011101100100010111111000110101101212112222211122112221222111211121121112222121111211121222112122222212111111111111111111111111111111111", "positions_angstrom": [[7.958, 3.794, 7.468], [6.275, 8.659, 9.797], [5.118, 6.359, 5.168], [9.864, 5.05, 5.917], [3.008, 9.556, 9.471], [0.842, 2.734, 9.62], [3.116, 4.119, 10.856], [6.042, 10.103, 11.817], [9.252, 0.925, 7.619], [0.346, 1.408, 5.486], [4.627, 4.221, 11.356], [6.62, 9.999, 7.482], [1.799, 3.466, 8.43], [5.679, 4.941, 7.257], [5.818, 0.955, 5.309], [10.014, 9.544, 14.474], [1.825, 1.175, 6.164], [5.372, 8.745, 11.146], [1.164, 7.209, 6.375], [4.845, 2.131, 5.86], [5.746, 4.946, 5.624], [6.4, 3.644, 9.509], [6.381, 2.214, 11.615], [1.703, 10.051, 6.169], [0.922, 1.196, 10.244], [1.719, 4.431, 14.215], [7.188, 6.48, 11.373], [7.046, 4.895, 11.688], [5.318, 7.782, 7.497], [0.31, 5.913, 6.949], [3.46, 8.271, 5.823], [3.215, 7.68, 16.861], [8.858, 8.914, 8.648], [5.643, 9.071, 8.431], [10.124, 8.662, 13.115], [2.117, 8.838, 8.248], [7.311, 4.863, 5.159], [4.976, 3.59, 5.108], [1.847, 2.175, 7.452], [2.095, 8.552, 6.65], [9.162, 7.422, 9.244], [10.197, 0.612, 14.132], [7.662, 0.57, 9.84], [9.296, 1.217, 5.99], [5.273, 2.518, 19.279], [2.332, 3.076, 11.844], [4.357, 10.012, 8.749], [9.771, 6.56, 7.974], [7.856, 6.623, 9.859], [6.4, 3.652, 7.941], [5.002, 7.804, 5.897], [8.697, 2.614, 5.414], [10.125, 7.632, 10.567], [8.28, 0.032, 5.44], [10.271, 0.22, 9.72], [6.058, 9.574, 15.352], [7.201, 5.951, 19.316], [8.911, 0.018, 8.919], [7.127, 0.786, 11.376], [5.175, 6.177, 15.536], [6.719, 10.214, 5.844], [3.318, 1.574, 5.586], [5.481, 2.404, 7.37], [0.667, 1.054, 11.824], [9.922, 1.434, 12.76], [8.514, 4.124, 5.971], [2.305, 0.415, 9.944], [6.064, 8.851, 5.22], [6.125, 3.714, 11.079], [5.786, 7.28, 11.732], [1.253, 4.799, 7.681], [9.821, 7.388, 12.164], [6.323, 2.445, 23.069], [8.828, 9.39, 20.776], [7.787, 2.442, 24.461], [5.071, 9.494, 19.4], [7.778, 2.194, 18.987], [1.07, 5.945, 23.072], [1.07, 9.449, 23.068], [1.072, 2.448, 23.078], [9.045, 9.458, 22.871], [3.834, 7.699, 24.828], [10.222, 0.628, 21.221], [7.687, 0.591, 20.915], [10.156, 2.858, 15.486], [6.64, 4.19, 24.891], [3.797, 9.459, 22.872], [0.938, 0.535, 19.429], [4.918, 4.315, 21.179], [3.832, 4.197, 24.838], [5.21, 7.693, 23.362], [7.792, 5.942, 24.46], [7.64, 7.747, 20.993], [1.395, 7.698, 24.881], [9.048, 2.446, 22.879], [5.204, 0.695, 23.361], [6.789, 3.974, 18.863], [4.874, 1.902, 15.404], [4.611, 6.363, 18.956], [10.454, 0.698, 23.363], [4.97, 0.779, 21.206], [6.172, 7.712, 19.507], [3.6, 9.49, 20.73], [6.645, 7.693, 24.887], [3.582, 5.948, 20.778], [6.285, 0.697, 19.455], [7.792, 9.447, 24.457], [3.802, 2.601, 20.771], [10.162, 4.231, 21.213], [2.728, 3.068, 18.901], [2.542, 5.945, 24.457], [6.319, 9.444, 23.072], [2.541, 2.446, 24.466], [9.08, 4.197, 24.835], [8.145, 4.512, 17.372], [1.388, 0.695, 24.89], [7.602, 9.306, 18.876], [7.73, 4.031, 20.749], [4.952, 7.624, 21.204], [1.122, 0.16, 17.371], [9.079, 0.694, 24.836], [2.056, 5.948, 19.38], [2.976, 4.951, 16.721], [8.638, 5.907, 20.821], [6.637, 0.695, 24.887], [10.256, 9.397, 19.386], [3.83, 0.698, 24.834], [1.391, 4.199, 24.892], [10.457, 7.698, 23.359], [8.933, 2.341, 20.709], [0.986, 7.665, 19.65], [10.456, 4.194, 23.367], [10.166, 7.625, 21.24], [9.047, 5.948, 22.875], [9.084, 7.699, 24.828], [3.799, 5.943, 22.875], [2.541, 9.45, 24.456], [3.797, 2.45, 22.88], [5.204, 4.191, 23.366], [0.05, 2.356, 19.395], [6.321, 5.941, 23.076], [0.993, 4.232, 19.662], [9.974, 5.988, 19.242], [3.319, 9.942, 15.861], [0.75, 7.744, 17.523], [3.157, 3.804, 9.244], [2.258, 2.634, 16.255], [4.056, 1.037, 17.685], [5.214, 4.268, 17.467], [4.906, 0.307, 16.116], [4.276, 6.194, 16.98], [2.107, 5.358, 11.165], [6.008, 7.835, 17.37], [0.994, 4.358, 12.515], [8.461, 0.877, 12.295], [1.804, 9.069, 16.842], [10.047, 3.082, 12.72], [8.74, 9.399, 15.468], [8.242, 7.14, 12.389], [3.747, 8.793, 10.785], [10.333, 5.577, 15.653], [0.881, 9.037, 15.274], [9.417, 5.815, 17.266], [0.912, 3.91, 15.868], [0.065, 6.019, 12.6], [0.501, 4.335, 17.648], [7.355, 9.009, 16.82], [8.518, 7.411, 17.058], [3.791, 2.931, 17.361], [2.307, 9.224, 18.996], [2.41, 4.133, 21.116], [2.444, 7.782, 21.071], [2.514, 0.803, 20.617], [6.436, 0.326, 17.343]]}, "structure_after_r2SCAN": {"cell_angstrom": [10.5, 10.5, 30.0], "elements": "O O O O Si O Si O O O O O Si O O Si Si Si O Si Si O O O Si O Si O O Si O O O Si O O O O O Si Si O O Si O O O O O Si Si O O O O O O Si Si O Si O O O Si Si O O Si O O Si O Hf Hf O O O O O O O O O O O O Hf O O Hf Hf O O O Hf Hf O O Hf O Hf Hf O Hf Hf Hf Hf O O Hf O Hf O O O O O O O O O O Hf O O O O Hf Hf Hf Hf O O O O Hf O Hf O O Hf O O O O O O O W W O O Nb O W O O O O O O Nb W O O Nb O Nb O O O O O", "tags": "010011110010000101000110111100010010000011101100100010111111000110101101212112222211122112221222111211121121112222121111211121222112122222212111111111111111111111111111111111", "positions_angstrom": [[7.958, 3.794, 7.468], [6.291, 8.682, 9.796], [5.118, 6.359, 5.168], [9.864, 5.05, 5.917], [3.018, 9.555, 9.477], [0.843, 2.726, 9.614], [3.143, 4.091, 10.88], [6.107, 10.121, 11.833], [9.252, 0.925, 7.619], [0.346, 1.408, 5.486], [4.656, 4.156, 11.384], [6.62, 9.999, 7.482], [1.799, 3.466, 8.43], [5.679, 4.941, 7.257], [5.818, 0.955, 5.309], [10.31, 9.492, 14.554], [1.825, 1.175, 6.164], [5.412, 8.776, 11.158], [1.164, 7.209, 6.375], [4.845, 2.131, 5.86], [5.746, 4.946, 5.624], [6.407, 3.653, 9.512], [6.489, 2.237, 11.637], [1.703, 10.051, 6.169], [0.948, 1.188, 10.226], [1.948, 4.408, 14.286], [7.236, 6.512, 11.411], [7.067, 4.925, 11.699], [5.318, 7.782, 7.497], [0.31, 5.913, 6.949], [3.46, 8.271, 5.823], [3.608, 7.726, 16.979], [8.858, 8.914, 8.648], [5.643, 9.071, 8.431], [10.315, 8.552, 13.228], [2.117, 8.838, 8.248], [7.311, 4.863, 5.159], [4.976, 3.59, 5.108], [1.847, 2.175, 7.452], [2.095, 8.552, 6.65], [9.195, 7.433, 9.262], [10.384, 0.552, 14.156], [7.763, 0.578, 9.902], [9.296, 1.217, 5.99], [5.759, 2.572, 19.493], [2.336, 3.032, 11.84], [4.357, 10.012, 8.749], [9.771, 6.56, 7.974], [7.892, 6.653, 9.897], [6.4, 3.652, 7.941], [5.002, 7.804, 5.897], [8.697, 2.614, 5.414], [10.167, 7.624, 10.599], [8.28, 0.032, 5.44], [10.36, 0.17, 9.654], [6.442, 9.641, 15.575], [7.658, 6.002, 19.55], [8.955, 0.013, 8.923], [7.212, 0.797, 11.429], [5.61, 6.262, 15.712], [6.719, 10.214, 5.844], [3.318, 1.574, 5.586], [5.481, 2.404, 7.37], [0.661, 1.024, 11.793], [10.004, 1.4, 12.826], [8.514, 4.124, 5.971], [2.35, 0.43, 9.953], [6.064, 8.851, 5.22], [6.171, 3.721, 11.089], [5.845, 7.327, 11.768], [1.253, 4.799, 7.681], [9.903, 7.351, 12.205], [6.808, 2.508, 23.263], [9.304, 9.444, 20.976], [8.273, 2.506, 24.656], [5.545, 9.552, 19.607], [8.256, 2.248, 19.196], [1.555, 6.009, 23.266], [1.555, 9.513, 23.263], [1.558, 2.512, 23.272], [9.531, 9.522, 23.065], [4.319, 7.762, 25.022], [10.718, 0.687, 21.406], [8.172, 0.645, 21.119], [10.592, 2.815, 15.727], [7.125, 4.254, 25.085], [4.282, 9.523, 23.066], [1.412, 0.588, 19.605], [5.404, 4.386, 21.359], [4.317, 4.26, 25.032], [5.695, 7.757, 23.556], [8.278, 6.006, 24.654], [8.119, 7.809, 21.205], [1.88, 7.761, 25.075], [9.533, 2.51, 23.073], [5.689, 0.759, 23.555], [7.25, 4.028, 19.097], [5.33, 1.977, 15.606], [5.06, 6.45, 19.148], [10.939, 0.762, 23.558], [5.448, 0.84, 21.4], [6.642, 7.762, 19.723], [4.065, 9.564, 20.914], [7.13, 7.757, 25.081], [4.05, 6.014, 20.97], [6.762, 0.759, 19.665], [8.278, 9.51, 24.652], [4.279, 2.662, 20.957], [10.654, 4.301, 21.399], [3.214, 3.141, 19.069], [3.027, 6.009, 24.652], [6.805, 9.508, 23.266], [3.026, 2.51, 24.66], [9.565, 4.261, 25.029], [8.61, 4.539, 17.605], [1.873, 0.759, 25.084], [8.069, 9.347, 19.074], [8.226, 4.081, 20.955], [5.431, 7.678, 21.405], [1.486, 0.188, 17.518], [9.564, 0.758, 25.03], [2.523, 6.014, 19.574], [3.457, 5.003, 16.89], [9.125, 5.969, 21.021], [7.122, 0.759, 25.081], [10.724, 9.462, 19.577], [4.315, 0.762, 25.028], [1.877, 4.263, 25.087], [10.942, 7.762, 23.553], [9.425, 2.396, 20.9], [1.467, 7.739, 19.822], [10.941, 4.258, 23.561], [10.654, 7.683, 21.425], [9.532, 6.012, 23.069], [9.569, 7.763, 25.022], [4.285, 6.006, 23.069], [3.026, 9.513, 24.65], [4.282, 2.514, 23.074], [5.69, 4.255, 23.56], [0.535, 2.415, 19.58], [6.806, 6.005, 23.27], [1.474, 4.292, 19.835], [10.446, 6.054, 19.426], [3.715, 10.038, 16.067], [1.162, 7.829, 17.684], [3.144, 3.817, 9.261], [2.723, 2.728, 16.393], [4.509, 1.134, 17.896], [5.679, 4.358, 17.675], [5.323, 0.39, 16.345], [4.723, 6.295, 17.161], [2.187, 5.345, 11.277], [6.412, 7.885, 17.568], [1.096, 4.335, 12.629], [8.52, 0.869, 12.398], [2.167, 9.139, 16.923], [10.178, 3.034, 12.908], [9.108, 9.355, 15.632], [8.314, 7.156, 12.425], [3.782, 8.809, 10.796], [10.719, 5.59, 15.832], [1.238, 9.092, 15.35], [9.855, 5.859, 17.476], [1.31, 3.937, 16.019], [0.1, 5.955, 12.65], [0.979, 4.4, 17.812], [7.766, 9.045, 17.028], [8.923, 7.435, 17.294], [4.245, 3.05, 17.502], [2.762, 9.318, 19.172], [2.889, 4.184, 21.295], [2.919, 7.856, 21.251], [2.992, 0.879, 20.792], [6.866, 0.366, 17.557]]}, "run_times": ["melt and quench of 2 cells with the learned potential PET-MAD, 64 runs (174 atoms): 2,181 to 5,642 s each on 4 vCPUs (AMD EPYC, Intel Xeon).", "r²SCAN relaxation, 128 runs (174 atoms): 111 to 949 s each on 16 vCPUs (AMD EPYC, Intel Xeon).", "HSE06 single point, 4 runs (174 atoms): 442 to 530 s each on 16 vCPUs (AMD EPYC)."]}